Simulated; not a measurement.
{"material": "amorphous Si₉₂Mg₈ oxide", "family": "silicate glasses and oxynitrides", "design": {"base": "Si", "second": "Mg", "second_percent": 8, "third": null, "third_percent": 0, "fourth": null, "fourth_percent": 0, "nitrogen": 0}, "nominal_atomic_percent": {"Mg": 2.74, "O": 65.75, "Si": 31.51}, "method": "One cell of this glass, which learned potentials quenched from the melt and DFT then relaxed. One cell's values scatter about the glass's. Springs kept the hot anions from pairing. So fast a quench leaves more disorder than a real glass has, and the composition may really crystallise or unmix. VASP then calculated the cells in r²SCAN+rVV10 at one k-point, without spin. A learned potential proposes how the ions follow a strain or a field, and directions in which it slides are pinned. That can leave one cell's modulus a fifth too high. The moduli are Voigt's averages, an upper bound. Neighbours are counted within 1.32 times the cation's usual distance to its three nearest anions, and their means are over the cations. The mean bond length averages each kind of bond's median. The formation energy is from the elements' crystals and molecules, with no correction. The electrons' responses are plain r²SCAN's. The spectrum is of independent electrons on a finer mesh, with the empty bands raised by HSE06's shift. Tauc's line is fitted where α is 30,000 to 200,000 per cm, and no gap is given where it ends well below the cells' lowest transitions. The index is at 633 nm, from ε∞ in a finite field, with that spectrum's dispersion.", "check_against_measurements": {"summary": "Against measurements on dense films and bulk glasses of oxides and oxynitrides, this method's mean error, and its root-mean-square error in a change, were: density 1% low and 5% (45 cases); Young's modulus 18% low and 21% (29 cases); index 1% high and 3% (34 cases); dielectric constant κ 3% low and 37% (76 cases); Tauc gap 13% low and 23% (31 cases, and 1 with no value). Over amorphous materials of all sorts, they were 1% high and 2% for 50 bond lengths, and 1% high and 13% for 53 coordination numbers. No formation energy or thermal conductivity was compared.", "properties": {"density": {"bar": "met", "least_change_taken_as_resolved": "12%"}, "Young's modulus": {"bar": "missed, with an error in a change of 21% (23% among films), against a bar of 11% and 64% for predicting no change", "least_change_taken_as_resolved": "26%"}, "refractive index": {"bar": "missed, with an error in a change of 4.1% among films, against a bar of 3.5% and 19% for predicting no change", "least_change_taken_as_resolved": "7%"}, "dielectric constant κ": {"bar": "missed, with an error in a change of 37% (45% among films), against a bar of 15% and 90% for predicting no change", "least_change_taken_as_resolved": "57%"}, "Tauc gap": {"bar": "missed, with an error in a change of 23%, against a bar of 9% and 39% for predicting no change", "least_change_taken_as_resolved": "26%"}, "mean bond length": {"bar": "missed, with an error in a change of 2.7% among films, against a bar of 2% and 22% for predicting no change", "least_change_taken_as_resolved": "4%"}, "mean coordination number": {"bar": "missed, with an error in a change of 13% (15% among films), against a bar of 10% and 69% for predicting no change", "least_change_taken_as_resolved": "17%"}}}, "atoms_in_the_cell": {"Mg": 3, "O": 67, "Si": 32}, "density_g_per_cm3": 2.319, "youngs_modulus_gpa": 77.465, "mean_coordination": 4.057, "mean_bond_length_angstrom": 1.661, "formation_energy_ev_per_atom": -2.975, "static_dielectric_constant": 4.266, "refractive_index": 1.486, "tauc_gap_ev": 7.558, "bulk_modulus_gpa": 45.515, "shear_modulus_gpa": 31.844, "electronic_dielectric_constant": 2.184, "hse06_gap_between_levels_at_gamma_ev": 6.122, "failures": [], "structure_from_the_learned_potential": {"cubic_cell_side_angstrom": 11.363, "positions_angstrom": {"Mg": [[10.255, 0.709, 8.42], [10.878, 8.552, 5.626], [10.316, 1.874, 10.86]], "O": [[7.758, 8.314, 0.812], [4.885, 0.632, 0.079], [7.036, 3.06, 7.878], [0.583, 9.397, 6.849], [4.117, 1.032, 2.699], [6.2, 6.705, 3.919], [10.783, 0.083, 10.301], [3.849, 7.515, 3.297], [7.784, 4.181, 10.109], [11.308, 1.658, 5.005], [3.293, 3.775, 11.029], [8.333, 0.159, 5.08], [10.49, 5.852, 2.538], [5.304, 8.905, 5.021], [6.531, 2.002, 5.48], [2.521, 1.382, 0.786], [10.466, 0.969, 2.621], [10.626, 10.444, 4.308], [9.457, 10.57, 7.715], [1.694, 5.876, 3.2], [3.492, 8.596, 10.913], [1.626, 0.313, 3.607], [8.981, 2.784, 5.145], [7.83, 1.666, 3.083], [11.117, 9.063, 9.318], [10.721, 3.426, 6.817], [9.025, 6.632, 10.629], [0.714, 1.655, 8.138], [8.271, 5.098, 1.205], [10.176, 9.038, 0.312], [5.951, 9.004, 2.491], [6.892, 1.569, 10.099], [8.889, 1.794, 0.657], [3.463, 5.901, 1.25], [9.703, 3.403, 2.577], [6.469, 4.589, 5.647], [4.625, 3.241, 6.774], [8.35, 10.041, 2.819], [8.579, 8.951, 9.648], [2.119, 10.64, 8.534], [3.69, 6.2, 9.955], [7.03, 10.812, 0.668], [1.947, 8.024, 1.639], [8.758, 8.938, 5.184], [0.61, 4.334, 8.866], [2.331, 8.039, 8.595], [6.166, 10.49, 9.559], [7.092, 8.88, 7.423], [11.306, 4.298, 4.467], [1.253, 9.95, 0.01], [9.565, 7.991, 7.371], [8.288, 5.227, 3.852], [3.045, 1.171, 7.047], [3.907, 11.105, 4.882], [10.235, 4.381, 10.927], [3.108, 2.27, 4.733], [5.154, 10.464, 7.165], [7.745, 6.705, 6.031], [3.35, 10.29, 1.468], [2.819, 1.655, 9.59], [9.283, 2.212, 9.155], [4.976, 8.276, 8.782], [0.825, 2.868, 10.961], [1.361, 5.507, 11.079], [3.083, 9.145, 6.42], [2.04, 3.559, 6.82], [11.261, 6.948, 4.838]], "Si": [[0.033, 0.506, 3.863], [3.243, 2.598, 6.305], [8.752, 5.089, 11.028], [7.161, 5.794, 4.841], [5.883, 9.538, 8.287], [0.393, 4.398, 10.456], [3.783, 0.458, 1.233], [2.72, 6.807, 2.39], [9.172, 1.924, 2.176], [10.567, 3.099, 5.235], [6.311, 0.208, 10.767], [0.695, 3.283, 7.657], [4.357, 9.922, 5.861], [7.889, 1.669, 4.697], [5.329, 8.039, 3.653], [2.491, 9.187, 0.664], [8.906, 8.207, 11.046], [9.168, 4.925, 2.541], [2.425, 2.415, 10.947], [7.254, 9.573, 1.697], [3.004, 5.374, 11.165], [8.179, 8.148, 6.52], [11.163, 9.931, 10.702], [9.722, 9.214, 8.478], [1.948, 9.27, 7.582], [8.961, 10.279, 4.284], [3.625, 7.78, 9.524], [2.189, 0.848, 8.356], [7.758, 2.725, 9.319], [6.216, 3.242, 6.495], [3.154, 0.826, 3.986], [0.174, 5.806, 3.817]]}}, "structure_relaxed_by_dft": {"cubic_cell_side_angstrom": 11.352, "positions_angstrom": {"Mg": [[10.243, 0.715, 8.398], [10.863, 8.552, 5.614], [10.312, 1.872, 10.845]], "O": [[7.748, 8.309, 0.807], [4.873, 0.626, 0.067], [7.033, 3.055, 7.865], [0.577, 9.394, 6.841], [4.127, 1.036, 2.694], [6.199, 6.703, 3.921], [10.776, 0.087, 10.279], [3.84, 7.513, 3.307], [7.775, 4.18, 10.098], [11.29, 1.654, 5.006], [3.295, 3.764, 11.037], [8.322, 0.155, 5.07], [10.481, 5.845, 2.526], [5.304, 8.902, 5.021], [6.511, 1.992, 5.475], [2.511, 1.37, 0.793], [10.448, 0.967, 2.617], [10.619, 10.43, 4.303], [9.454, 10.558, 7.691], [1.698, 5.857, 3.195], [3.483, 8.583, 10.904], [1.626, 0.321, 3.593], [8.963, 2.777, 5.139], [7.814, 1.663, 3.073], [11.12, 9.053, 9.312], [10.7, 3.436, 6.814], [9.022, 6.631, 10.613], [0.706, 1.661, 8.134], [8.254, 5.103, 1.203], [10.176, 9.029, 0.315], [5.942, 8.993, 2.491], [6.883, 1.573, 10.088], [8.874, 1.784, 0.641], [3.479, 5.905, 1.252], [9.688, 3.397, 2.561], [6.456, 4.58, 5.635], [4.615, 3.24, 6.78], [8.347, 10.02, 2.815], [8.584, 8.953, 9.637], [2.119, 10.627, 8.536], [3.69, 6.185, 9.942], [7.023, 10.808, 0.675], [1.94, 8.013, 1.641], [8.754, 8.923, 5.183], [0.616, 4.334, 8.869], [2.318, 8.024, 8.592], [6.176, 10.476, 9.553], [7.09, 8.864, 7.423], [11.286, 4.294, 4.459], [1.258, 9.955, 0.018], [9.568, 7.977, 7.366], [8.286, 5.219, 3.852], [3.03, 1.168, 7.034], [3.896, 11.093, 4.874], [10.226, 4.384, 10.927], [3.107, 2.277, 4.724], [5.158, 10.466, 7.158], [7.752, 6.688, 6.028], [3.357, 10.273, 1.48], [2.81, 1.655, 9.583], [9.28, 2.211, 9.146], [4.965, 8.274, 8.772], [0.822, 2.864, 10.953], [1.367, 5.505, 11.088], [3.083, 9.14, 6.427], [2.029, 3.557, 6.811], [11.253, 6.949, 4.821]], "Si": [[0.034, 0.506, 3.857], [3.236, 2.599, 6.298], [8.742, 5.091, 11.015], [7.156, 5.783, 4.838], [5.881, 9.533, 8.279], [0.395, 4.402, 10.459], [3.784, 0.452, 1.233], [2.72, 6.8, 2.392], [9.155, 1.917, 2.162], [10.548, 3.099, 5.233], [6.308, 0.211, 10.758], [0.686, 3.29, 7.653], [4.353, 9.919, 5.859], [7.87, 1.664, 4.688], [5.322, 8.033, 3.655], [2.49, 9.179, 0.67], [8.903, 8.204, 11.036], [9.157, 4.919, 2.534], [2.422, 2.407, 10.946], [7.243, 9.565, 1.696], [3.014, 5.367, 11.163], [8.177, 8.131, 6.521], [11.161, 9.928, 10.696], [9.729, 9.208, 8.465], [1.94, 9.26, 7.583], [8.954, 10.262, 4.28], [3.618, 7.766, 9.515], [2.18, 0.848, 8.347], [7.753, 2.725, 9.307], [6.204, 3.235, 6.49], [3.155, 0.833, 3.976], [0.176, 5.797, 3.807]]}}, "run_times": ["melt and quench on the learned potential PET-MAD-S 1.6, 6 runs (99 to 102 atoms): 3,268 to 7,168 s each on 4 vCPUs (AMD EPYC, Intel Xeon).", "r²SCAN+rVV10 relaxation in VASP, 6 runs (99 to 102 atoms): 235 to 478 s each on 16 vCPUs (AMD EPYC, Intel Xeon).", "r²SCAN response to a field in VASP, 4 runs (99 to 102 atoms): 782 to 1,574 s each on 16 vCPUs (AMD EPYC, Intel Xeon).", "r²SCAN+rVV10 force constants in VASP, 4 runs (99 to 102 atoms): 446 to 664 s each on 16 vCPUs (AMD EPYC, Intel Xeon).", "r²SCAN+rVV10 elastic constants in VASP, 6 runs (99 to 102 atoms): 618 to 1,216 s each on 16 vCPUs (AMD EPYC, Intel Xeon).", "HSE06 levels in VASP, 4 runs (99 to 102 atoms): 133 to 177 s each on 16 vCPUs (AMD EPYC, Intel Xeon).", "r²SCAN optical spectrum in VASP, 4 runs (99 to 102 atoms): 366 to 615 s each on 16 vCPUs (AMD EPYC, Intel Xeon).", "r²SCAN response to a field in VASP (again, by damped steps, as the Born charges had missed their sum rule), 2 runs (99 to 102 atoms): 1,035 to 1,550 s each on 16 vCPUs (Intel Xeon)."]}